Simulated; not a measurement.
{"material": "amorphous B₃₇N₃₂H₃₁ at 2.405 g/cm³", "nominal_atomic_percent": {"B": 37.0, "H": 31.0, "N": 32.0}, "how_its_cells_were_made": "Learned potentials (NEPs) cooled 6 melts of about 128 atoms (starting temperature 3900 to 4000 K) at 8.8 to 560 K/ps, at the stated density. Of several coolings of each, the amorphous one of lowest energy was annealed by the learned potential PET-MAD. The amorphous ones were 5 from NEP89. VASP, in r²SCAN+rVV10 without spin, then relaxed each glass's atoms at 0 K. Springs hindered gas molecules from forming while it was hot, and where there is Si they also hinder any O from bonding to C or H. The density is an input. So fast a quench leaves far more dangling bonds than a real film has, and the composition may really crystallise or unmix.", "remarks": ["Some of these results are doubtful; see the notes after them."], "cell": "Number 2 of 5. One cell's values scatter about the glass's.", "atoms_in_the_cell": {"B": 48, "H": 40, "N": 42}, "structure": {"method": "A learned potential's quench, last relaxed in r²SCAN+rVV10 by our DFT code.", "cubic_cell_side_angstrom": 9.253, "positions_angstrom": {"B": [[2.97, 4.19, 3.35], [6.38, 4.41, 4.91], [0.71, 4.9, 6.48], [8.72, 2.39, 1.75], [2.89, 6.95, 1.59], [3.48, 7.53, 5.2], [7.08, 2.96, 0.05], [2.59, 2.09, 2.33], [7.8, 2.22, 3.94], [5.06, 1.61, 9.21], [3.7, 8.83, 6.99], [7.68, 8.67, 6.59], [7.78, 8.5, 2.76], [8.11, 3.39, 6.94], [8.44, 7.31, 8.64], [0.73, 4.76, 4.74], [8.05, 6.17, 1.47], [1.41, 6.21, 5.39], [8.63, 0.36, 5.42], [8.75, 7.95, 4.84], [4.16, 8.1, 0.12], [4.0, 1.18, 7.75], [5.42, 0.25, 7.75], [4.59, 4.09, 9.06], [6.64, 8.84, 0.55], [0.72, 7.87, 2.24], [2.24, 5.44, 4.04], [6.42, 5.69, 8.91], [3.01, 3.73, 6.96], [5.16, 8.22, 2.44], [6.6, 2.78, 2.68], [2.87, 9.05, 3.05], [0.64, 0.91, 3.38], [1.87, 0.55, 8.01], [4.64, 2.64, 5.86], [0.89, 6.01, 0.63], [5.18, 4.86, 6.9], [6.38, 1.07, 5.61], [4.43, 1.54, 2.27], [0.65, 3.58, 3.12], [0.02, 2.11, 8.71], [3.56, 2.06, 0.87], [3.01, 0.79, 9.14], [2.6, 4.35, 1.25], [1.69, 8.75, 5.36], [4.56, 3.88, 3.14], [7.39, 5.88, 6.62], [6.54, 7.0, 4.55]], "H": [[6.96, 1.61, 3.08], [1.26, 6.05, 6.76], [8.65, 5.06, 8.04], [8.69, 9.1, 0.69], [5.81, 7.54, 8.3], [2.94, 4.02, 5.8], [7.07, 3.27, 6.41], [3.46, 7.53, 8.6], [8.92, 5.2, 4.47], [0.01, 4.4, 2.55], [6.32, 7.92, 5.28], [5.31, 7.68, 6.24], [0.86, 3.54, 4.64], [1.17, 7.86, 9.05], [8.13, 0.28, 8.48], [4.55, 6.59, 3.8], [7.35, 5.55, 2.24], [8.9, 2.85, 6.21], [5.74, 4.82, 1.41], [8.27, 6.66, 3.43], [1.97, 6.2, 3.19], [1.52, 4.39, 8.38], [8.67, 0.24, 6.76], [4.8, 6.45, 1.07], [5.3, 4.79, 3.34], [1.17, 1.39, 1.0], [3.56, 5.57, 8.04], [1.17, 3.1, 7.46], [0.38, 4.92, 0.36], [3.41, 5.53, 5.78], [1.86, 7.9, 7.33], [4.43, 0.8, 5.05], [5.73, 6.31, 2.83], [7.88, 4.26, 3.58], [0.47, 1.57, 6.82], [1.17, 1.56, 5.29], [5.83, 2.86, 7.76], [8.98, 7.23, 6.75], [3.54, 9.14, 0.61], [5.99, 1.0, 0.55]], "N": [[5.14, 1.54, 5.12], [2.01, 3.47, 2.45], [6.9, 5.72, 5.21], [5.42, 7.02, 3.49], [5.55, 8.4, 8.8], [3.66, 2.36, 6.89], [2.19, 8.79, 6.92], [5.67, 2.94, 8.76], [8.02, 7.33, 7.1], [0.36, 1.96, 0.79], [6.6, 8.56, 1.95], [2.9, 8.62, 4.53], [4.33, 7.33, 1.4], [7.42, 2.88, 1.43], [8.1, 2.8, 8.33], [2.35, 5.75, 0.99], [5.17, 2.72, 2.71], [9.11, 2.24, 3.18], [2.03, 1.04, 2.97], [8.55, 4.91, 7.04], [0.77, 0.67, 4.98], [5.42, 5.13, 0.5], [2.14, 8.0, 2.15], [5.26, 3.98, 5.74], [4.32, 7.75, 6.35], [8.03, 8.83, 9.2], [6.22, 5.61, 7.5], [7.8, 7.47, 3.86], [6.49, 0.23, 6.79], [0.82, 1.44, 7.75], [4.34, 0.16, 2.68], [0.76, 7.51, 5.2], [7.58, 6.34, 0.15], [3.98, 4.69, 7.72], [9.14, 9.02, 2.64], [2.95, 6.2, 5.17], [7.62, 1.27, 4.99], [3.45, 3.51, 0.55], [7.17, 3.61, 3.9], [1.58, 4.03, 7.42], [0.66, 7.03, 8.73], [0.08, 6.65, 1.83]]}}, "density": {"method": "It's an input.", "g_per_cm3": 2.41}, "pressure": {"method": "The static pressure at that density, in r²SCAN+rVV10 by our DFT code.", "known_error": "It was within 1.5 GPa of VASP's in 19 films. It depends on the quench, and isn't a prediction of a deposited film's stress.", "caution": "Some of these results are doubtful; see the notes after them.", "gpa": 15.8, "notes_on_the_results": {"caution": ["At this density the quenched network is strongly compressed, so the values below aren't those of a film that is free of stress."]}}, "thermal_conductivity": {"method": "Calculated by the harmonic theory of Allen and Feldman, in r²SCAN+rVV10 without spin, by our plane-wave PAW DFT code. That relaxed the cell's atoms again at its volume, to 0.003 eV/Å, and found its force constants by perturbation theory, at 500 eV and the k-point (¼, ¼, ¼). They were interpolated to 4×4×4 wavevectors, with the long-ranged forces of the Born charges. A mode's diffusivity sums its couplings to the others by the heat flux, and we gave that sum's delta function a Gaussian's standard deviation of 2.3 meV, which is four spacings of the lower half of the modes. The modes have Bose–Einstein statistics, and the structure is frozen at every temperature. Anharmonicity, the long free paths of sound waves, any electrons' heat and a film's interfaces are left out.", "known_error": "It failed its check, and can read far too low. For 17 films of silicon nitride, silicon and carbon at room temperature, it gave a median 0.7 of the measured value, and 0.4 to 1.0 for eight in ten. It told them apart no better than one constant does. Hydrogenated silicon came out at a third of the measured value, and a bulk diamond-like carbon at under a tenth. Three carbon films read 0.8 to 1.5 at room temperature, and 0.4 to 0.9 at 100 K.", "cautions": ["Some of these results are doubtful; see the notes after them."], "at_300_k_w_per_m_k": 1.44, "along_x_y_and_z_at_300_k_w_per_m_k": [1.62, 1.36, 1.34], "by_temperature_w_per_m_k": {"100 K": 0.436, "150 K": 0.746, "200 K": 1.02, "250 K": 1.25, "300 K": 1.44, "400 K": 1.73, "500 K": 1.92, "600 K": 2.06}, "notes_on_the_results": {"cautions": ["In this cell, halving or doubling the Gaussian changes the value at 100 K by 17%."]}}, "dielectric_response": {"method": "Perturbation theory in r²SCAN+rVV10 by our DFT code, on a shifted 2×2×2 mesh, with the ions' part from the harmonic modes at Γ. One soft mode can dominate that part in a cell.", "known_error": "These weren't checked against measurements, and defect levels in a quenched cell's gap can inflate them. In 16 cells the electronic constant was a median 7% above that of a method in VASP, and the static one 11%.", "electronic_dielectric_constant": 4.94, "static_dielectric_constant": 7.81, "mean_born_charges_e": {"B": 1.62, "H": 0.12, "N": -1.97}}, "notes_on_the_results": {"remarks": ["1 of the 6 melts ended with crystallites or stacked layers, and is left out."]}, "run_times": ["r²SCAN+rVV10 relaxation, perturbation theory with a field and Allen–Feldman sums in our DFT code (130 atoms): 459 s on 16 vCPUs (AMD EPYC)."]}